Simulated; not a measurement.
{"formula": "Y2CoTiO6", "space_group": "P2_1/c", "property": "relaxed structure and formation energy", "method": {"name": "r²SCAN+U (U = 2.3 eV on Co and 1.4 eV on Ti)", "program": "dft", "known_error": "On oxides and halides with a U in our tests, it missed measured formation enthalpies by 0.03 eV per atom and volumes by 1% on average. Its competing phases and elements may have used any of our builds. Put on one zero, their energies agreed within 0.13 meV per atom in nine of ten, but about one magnetic run in fifty ended in another state."}, "notes": ["A learned potential took the relaxation's first steps, and DFT finished it. No distortion of lower symmetry was looked for, except any that an order of spins or orbitals brings, so the crystal may be unstable against one.", "The hull is built from a list of measured and predicted phases of these elements, in the same method. Most of those were relaxed by a learned potential and then loosely by DFT, which in a few left the potential's cell as it was.", "The energies of the metals with a U, and of O₂, F₂ and Cl₂, each have a shift that is fitted to measured formation enthalpies.", "A label such as O1 counts that element's sites, in the structure's order.", "The formation energy is relative to hcp Y (ferromagnetic in r²SCAN, unlike the real metal; the moments lower that metal by about 40 meV per Y atom), Co's fitted energy, Ti's fitted energy and O₂'s fitted energy.", "Our list of phases has no other structure of this formula, so none was compared.", "Its gap is called direct or indirect in the zone of the magnetic cell, which is twice as large as the crystal's primitive cell and folds its bands.", "In our tests on oxides, the gap in r²SCAN with a U missed measured ones by 0.5 eV on average, and was about as often too wide as too narrow.", "r²SCAN+U can choose the wrong magnetic order, or give one to a crystal that really has none."], "caution": "Some of these results are doubtful; see the notes after them.", "structure": {"cell": {"a": 5.292, "b": 5.631, "c": 9.242, "beta": 124.21}, "sites": [["Y", "4e", 0.227, 0.0706, 0.7476], ["Co", "2a", 0, 0, 0], ["Ti", "2d", 0.5, 0, 0.5], ["O", "4e", 0.1445, 0.1858, 0.4445], ["O", "4e", 0.2549, 0.7065, 0.4353], ["O", "4e", 0.3766, 0.046, 0.2582]], "relaxed_in": "r²SCAN+U (U = 2.3 eV on Co and 1.4 eV on Ti)", "before_relaxation": {"source": "a calculated one from the Alexandria database", "space_group": "P2_1/c", "cell": {"a": 5.329, "b": 5.675, "c": 9.314, "beta": 124.15}, "sites": [["Y", "4e", 0.2264, 0.0713, 0.7475], ["Co", "2a", 0, 0, 0], ["Ti", "2d", 0.5, 0, 0.5], ["O", "4e", 0.1443, 0.1864, 0.4445], ["O", "4e", 0.2546, 0.7064, 0.4355], ["O", "4e", 0.3763, 0.045, 0.2579]]}}, "values": {"formation_energy_eV_per_atom": -3.277, "energy_above_hull_meV_per_atom": 0, "band_gap_eV": 2.94, "gap_is_direct": false, "least_direct_gap_eV": 3.02, "density_g_per_cm3": 5.55, "volume_Å3_per_atom": 11.39, "magnetic_order": "antiferromagnetic", "kind_of_order_is_decided_in_this_method": true, "net_moment_μB_per_formula_unit": 0.0, "dimensions_of_bonding": 3, "is_polar": false, "nearest_neighbours_Å": {"Ti–O": 1.95, "Co–O": 2.09, "Y–O": 2.23}, "neighbours": {"Y": "8 O at 2.23 to 2.77 Å [1 more O at 3.23 Å]", "Co": "6 O (2 at 2.09, 2 at 2.10 and 2 at 2.11 Å) [CoO₆ octahedron, angles 86 to 94°]", "Ti": "6 O (2 at 1.95, 2 at 1.96 and 2 at 1.97 Å) [TiO₆ octahedron]", "O1": "1 Ti at 1.95 Å, 1 Co at 2.10 Å and 3 Y (1 at 2.28, 1 at 2.51 and 1 at 2.66 Å)", "O2": "1 Ti at 1.97 Å, 1 Co at 2.11 Å and 3 Y (1 at 2.28, 1 at 2.47 and 1 at 2.77 Å)", "O3": "1 Ti at 1.96 Å, 1 Co at 2.09 Å and 2 Y at 2.23 and 2.28 Å"}, "shortest_distances_of_other_pairs_Å": {"Y–Co": 3.07, "Y–Ti": 3.1, "Y–Y": 3.72, "Co–Ti": 3.82}, "lowest_mixture_of_other_formulas": [{"formula": "Y2TiO5", "space_group": "Pnma", "share_of_atoms": 0.8, "formation_energy_eV_per_atom": -3.783, "structure_is_from": "the Materials Project"}, {"formula": "CoO", "space_group": "P6_3mc", "share_of_atoms": 0.2, "formation_energy_eV_per_atom": -1.233, "structure_is_from": "the Materials Project"}], "energy_above_that_mixture_meV_per_atom": -4}, "notes_on_the_results": {"notes": ["Through its 8 O, Y shares faces with 1 Co and 1 Ti, edges with 4 Y, 2 Co and 2 Ti, and corners with 6 Y, 1 Co and 1 Ti. Through its 6 O, Co shares faces with 2 Y, edges with 4 Y, and corners with 2 Y and 6 Ti. Through its 6 O, Ti shares faces with 2 Y, edges with 4 Y, and corners with 2 Y and 6 Co.", "The CoO in the mixture lies 4 meV per atom below its usual form, which is in space group Fm-3m (COD 1533087).", "Occupations of the d shells' natural orbitals, out of 1 for each spin, with U = 2.3 eV on Co and 1.4 eV on Ti: Co, majority 1.00, 0.99 × 4 and minority 0.99, 0.98, 0.13 × 2, 0.04; Ti, 0.30 × 2, 0.18, 0.17, 0.16 in both spins.", "The electrons with a U may settle in several states, and this is the lowest that a search found in this cell."]}, "run_times": {"relaxation_and_ground_state": ["The learned potential PET-OMat, first guess at the structure, which DFT may not use (20 atoms): 9 s on 4 vCPUs (Intel Xeon).", "r²SCAN+U single point, 11 runs: from 12 s (20 atoms, 36 k-points, light settings) to 42 s (20 atoms, 48 k-points, spin-polarised) on 4 vCPUs (AMD EPYC), summing to 4.7 min.", "r²SCAN+U single point, 10 runs (spin-polarised): from 10 s (20 atoms, 36 k-points, light settings) to 97 s (40 atoms, 96 k-points) on 16 vCPUs (AMD EPYC), summing to 4.9 min.", "r²SCAN+U search for the lowest filling of the orbitals, 2 runs (spin-polarised, light settings): 52 s (40 atoms, 9 k-points) and 80 s (20 atoms, 12 k-points) on 4 vCPUs (AMD EPYC).", "r²SCAN+U relaxation (20 atoms, 48 k-points, spin-polarised, 5 steps): 16 s on 16 vCPUs (AMD EPYC).", "r²SCAN+U single point with band energies, 2 runs (40 atoms, 96 k-points, spin-polarised): 66 s (bands at 36 k-points) and 87 s (bands at 72 k-points) on 16 vCPUs (AMD EPYC).", "Together these used 2.5 vCPU-hours."]}}